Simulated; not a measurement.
{"formula": "Ca3Ag8Al", "space_group": "R3m", "property": "orbital make-up of the electronic states", "method": {"name": "r²SCAN, with Löwdin's projections of the states", "program": "our DFT code", "known_error": "In our tests on 61 crystals, our DFT code and VASP agreed within 0.05 eV on a centre and 1 point on a share nine times in ten, but another choice of orbitals often changes a share by 10 to 60% of itself, and typically moves a centre by 0.1 eV, or by 0.3 for an early metal's d and 0.7 for a metal's p."}, "notes": ["Our DFT code projects the states on free atoms' orbitals, made orthogonal by Löwdin's method, and our own script averages over energy, so counts and shares are approximate.", "A shell's centre is the mean energy of the middle 80% of its filled states, over all its element's atoms, and its marks are the means around their 10% and 90% points. Its count includes its share of the bonds, so a formally empty shell has one too.", "Energies are from the Fermi level, and states are counted down to −12 eV, or −17 for Al 3p. A shell may have gaps between its marks, so its centre is a mean and needn't be a level. Weight in a distant band can pull a mark far out, and the centre too.", "Densities of states are of both spins, and are converged to about 5%, except beside narrow peaks and in dips. Those at the Fermi level are averaged over about 0.1 eV, so beside a steep edge they take in its tail.", "The empty d shell of Ca is projected on for the shares, and not for the counts.", "The d shell of Ca is wide enough to take in part of the neighbours' states, so its weight at the Fermi level can be too high."], "caution": "Some of these results are doubtful; see the notes after them.", "values": {"filled_shells": {"Ag 4d": {"electrons_per_atom": 9.9, "centre_eV": -5.03, "lower_mark_eV": -6.1, "upper_mark_eV": -3.9}, "Al 3p": {"electrons_per_atom": 2.9, "centre_eV": -2.04, "lower_mark_eV": -5.4, "upper_mark_eV": -0.3}}, "states_at_the_fermi_level_per_eV_per_atom": 0.4, "mean_states_per_eV_per_atom_in_ranges_from_the_fermi_level": {"−1.5 to 0 eV": 0.35, "−0.3 to 0 eV": 0.42, "0 to 0.3 eV": 0.42, "0 to 1.5 eV": 0.43}, "shares_at_the_fermi_level_percent": {"Ca 3d": 26, "Al 3p": 17, "Ag 4d": 7, "the rest": 50}, "states_at_the_fermi_level_per_eV_per_atom_of_its_element": {"Ca 3d": 0.41, "Ag 4d": 0.044, "Al 3p": 0.83}}, "structure": {"cell": {"a": 5.602, "c": 27.732}, "sites": [["Ca", "3a", 0, 0, 0], ["Ca", "3a", 0, 0, 0.1296], ["Ca", "3a", 0, 0, 0.5178], ["Ag", "3a", 0, 0, 0.3186], ["Ag", "3a", 0, 0, 0.8191], ["Ag", "9b", 0.1671, 0.8329, 0.4013], ["Ag", "9b", 0.1675, 0.8325, 0.903], ["Al", "3a", 0, 0, 0.6395]], "relaxed_in": "r²SCAN", "starting_structure": "a calculated one from the Alexandria database"}, "ground_state": {"method": "r²SCAN", "program": "our DFT code", "energy_above_hull_meV_per_atom": 77, "magnetic_order": "none"}, "notes_on_the_results": {"notes": ["Within 1.5 eV of the Fermi level the density of states, per eV and atom and averaged over about 0.1 eV, is highest (0.47) at +1.25 eV. Within 1.5 eV of the Fermi level it is lowest (0.26) at the lower end of that range.", "The rest of the states lies in shells that aren't named, such as most elements' outer s, or in no orbital, as between the atoms. At the Fermi level it is so large that the named shells are a poor description. Most metals' empty p shells aren't projected on, so their neighbours' counts and shares take in part of that weight."]}, "run_times": {"this_property": ["Our DFT code, r²SCAN single point with density of states, 2 runs (12 atoms, 8×8×8 k-mesh, 14×14×14 k-mesh for the density of states): 56 to 92 s each on 16 vCPUs.", "Of these, the runs added for the analysis of the shells (methods run: r²SCAN) used 25 vCPU-minutes.", "Of these, the runs added for the analysis of the Fermi level (methods run: r²SCAN) used 15 vCPU-minutes.", "A calculation may also rest on runs that weren't added for it."]}}